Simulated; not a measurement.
{"formula": "LaAu3Ge", "space_group": "Cm", "property": "Bader charges", "method": {"name": "r²SCAN, with Bader's analysis of the density", "program": "our DFT code", "known_error": "In our tests on over 100 crystals, our DFT code's and VASP's mean charges of an element differed by 0.01 e in the median, and by about 0.3 e at most, in perchlorates, where our DFT code's match a calculation with all the electrons."}, "notes": ["A Bader charge is not an oxidation state: in a salt it's usually smaller, and in an alloy it also counts how the atoms share the space.", "Our own script averages the atoms' charges, and gives any maximum of the density on a bond between two like atoms of a non-metal or metalloid to those atoms.", "Electrons between the atoms, as in an electride, count as an atom's unless the density has a maximum there.", "The values leave out spin–orbit coupling."], "caution": "The crystal's structure or ground state is in some doubt; see the notes after the results.", "structure": {"cell": {"a": 6.564, "b": 6.557, "c": 6.027, "beta": 123.1}, "sites": [["La", "2a", 0, 0, 0], ["Au", "2a", 0.3724, 0, 0.7926], ["Au", "4b", 0.4962, 0.2218, 0.4816], ["Ge", "2a", 0.6748, 0, 0.2741]], "relaxed_in": "r²SCAN", "starting_structure": "a calculated one from the Alexandria database"}, "values": {"mean_charges_e": {"La": 1.76, "Au": -0.66, "Ge": 0.23}, "mean_basin_volumes_Å3": {"La": 22.3, "Au": 23.3, "Ge": 16.4}}, "ground_state": {"method": "r²SCAN", "program": "our DFT code", "energy_above_hull_meV_per_atom": 34, "magnetic_order": "none"}, "notes_on_the_results": {"notes": ["The remaining notes are on the crystal's structure and ground state.", "The crystal's relaxation moved far from the starting structure."]}, "run_times": {"this_property": ["Our DFT code, r²SCAN single point with Bader charges (5 atoms, 864 k-points): 64 s on 4 vCPUs (AMD EPYC)."]}}